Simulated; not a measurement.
{"formula": "Sc2O2Se", "space_group": "I4/mmm", "property": "spin–orbit splittings at the band edges", "method": {"name": "r²SCAN with spin–orbit coupling", "program": "dft", "known_error": "In our tests on 11 semiconductors with no atom heavier than tellurium, r²SCAN's split-off energies were typically 5% under the measured ones (in Carrier and Wei, arXiv:cond-mat/0403409), while its gaps are usually too narrow, and its spin splittings have had only one test against measurement (Sakano et al., arXiv:1205.3005)."}, "notes": ["The bands, and so the gap, were made self-consistent with spin–orbit coupling, with no atom moved.", "The crystal has an inversion, which with time reversal keeps every level twofold, so no band's spins are split.", "Coordinates of k are in the reciprocal axes of the conventional cell.", "The remaining notes are on the crystal's structure and ground state.", "The gap in r²SCAN is typically 20 to 30% too narrow, by our tests."], "caution": "The crystal's structure or ground state is in some doubt; see the notes after the results.", "values": {"r²SCAN_gap_without_the_coupling_eV": 1.54, "r²SCAN_gap_with_the_coupling_eV": 1.54, "valence_top_at": "near k = (0.42, 0, 0)", "conduction_bottom_at": "near k = (0.5, 0.5, 0)", "valence_spin_splitting_meV": 0, "valence_spin_splitting_coefficient_α_eV_Å": 0, "conduction_spin_splitting_meV": 0, "conduction_spin_splitting_coefficient_α_eV_Å": 0}, "structure": {"cell": {"a": 3.609, "c": 11.331}, "sites": [["Sc", "4e", 0, 0, 0.3394], ["O", "4d", 0, 0.5, 0.25], ["Se", "2a", 0, 0, 0]], "relaxed_in": "r²SCAN", "starting_structure": "a calculated one from the Alexandria database"}, "ground_state": {"method": "r²SCAN", "program": "dft", "energy_above_hull_meV_per_atom": 67, "magnetic_order": "none"}, "notes_on_the_results": {"notes": ["Without the coupling, neither edge is a threefold level that lies clear of the other bands, so no split-off energy is given.", "The remaining notes are on the crystal's structure and ground state.", "Another structure of this formula, one built by analogy with a form of Sc₂O₂S, in space group P6_3/mmc, lies 67 meV per atom below the crystal."]}, "run_times": {"this_property": ["r²SCAN+SOC single point with band energies (5 atoms, 147 k-points, with a search for the band edges over many further k-points): 4 s on 16 vCPUs (AMD EPYC)."]}}